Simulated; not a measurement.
{"formula": "Bi3O2F5", "space_group": "Pnma", "property": "dielectric response", "method": {"name": "r²SCAN perturbation theory, at 0 K", "program": "dft", "known_error": "In our tests of r²SCAN on salts of Pb or Bi, without spin–orbit coupling, no electronic permittivity under 10 was compared with a measurement."}, "notes": ["The indices and the reflectance, at normal incidence, hold well below the gap and above the vibrations, and the polarisability is by Clausius and Mossotti's relation. A single permittivity is a mean over directions, and the single index and the reflectance follow from the mean electronic permittivity. The principal indices are listed lowest first, and the birefringence is their spread.", "Tensors have x along a and y in the plane of a and b, and a Born tensor is that of the atom at its site's listed position, with a row for each direction of the field. An element's sites are numbered in the structure's order.", "The listed frequencies are harmonic, at Γ and transverse, with each degenerate set given once, and a negative one is imaginary. Stability away from Γ wasn't calculated.", "The remaining notes are on the crystal's structure and ground state.", "With spin–orbit coupling a gap in r²SCAN is usually too narrow, so it needn't be nearer the real one than the gap without."], "caution": "The crystal's structure or ground state is in some doubt; see the notes after the results.", "structure": {"cell": {"a": 5.547, "b": 17.622, "c": 6.014}, "sites": [["Bi", "4c", 0.2422, 0.25, 0.0405], ["Bi", "8d", 0.1965, 0.5989, 0.964], ["O", "8d", 0.0171, 0.1706, 0.2641], ["F", "4c", 0.323, 0.25, 0.5875], ["F", "8d", 0.0752, 0.02, 0.2132], ["F", "8d", 0.1566, 0.1268, 0.8487]], "relaxed_in": "r²SCAN", "starting_structure": "a calculated one from the Materials Project"}, "values": {"static_permittivity": null, "electronic_permittivity": 3.96, "ionic_permittivity": null, "refractive_index": 1.99, "principal_refractive_indices": [1.966, 1.974, 2.031], "birefringence": 0.066, "reflectance_below_the_gap": 0.11, "electronic_polarisability_Å3_per_formula_unit": 17.4, "static_permittivity_tensor": null, "electronic_permittivity_tensor": [[4.13, 0, 0], [0, 3.9, 0], [0, 0, 3.86]], "born_charges_e": [{"site": "Bi1", "mean": 4.26, "tensor": [[4.63, 0, 0.39], [0, 4.22, 0], [0.69, 0, 3.93]]}, {"site": "Bi2", "mean": 4.49, "tensor": [[4.64, 0.06, -0.21], [0.21, 4.3, -0.35], [-0.57, -0.24, 4.52]]}, {"site": "O", "mean": -2.46, "tensor": [[-2.99, 0.15, -0.11], [0.03, -2.34, -0.05], [-0.15, -0.11, -2.05]]}, {"site": "F1", "mean": -1.66, "tensor": [[-1.81, 0, 0.44], [0, -1.43, 0], [0.43, 0, -1.75]]}, {"site": "F2", "mean": -1.66, "tensor": [[-1.45, 0.18, -0.73], [0.36, -2.12, -0.47], [-0.51, -0.45, -1.4]]}, {"site": "F3", "mean": -1.66, "tensor": [[-1.61, -0.33, 0.75], [-0.28, -1.23, -0.4], [0.8, -0.46, -2.15]]}], "infrared_active_frequencies_cm-1": [-53, 41, 45, 49, 69, 71, 80, 94, 96, 99, 134, 136, 140, 146, 153, 153, 154, 164, 171, 178, 197, 198, 200, 222, 226, 230, 245, 251, 257, 263, 283, 285, 315, 325, 331, 373, 393, 398, 413, 468, 493, 519, 522], "permittivity_that_each_adds": null, "other_optical_frequencies_cm-1": [-58, -51, -28, 27, 27, 51, 52, 53, 59, 73, 78, 83, 84, 85, 88, 89, 89, 101, 109, 116, 120, 130, 133, 133, 145, 149, 150, 155, 155, 156, 164, 166, 166, 172, 188, 193, 196, 201, 210, 210, 214, 218, 225, 229, 232, 235, 242, 243, 249, 249, 253, 278, 279, 281, 298, 298, 298, 306, 317, 327, 336, 361, 374, 380, 398, 405, 406, 421, 494, 506, 507, 510, 519, 522], "highest_polar_longitudinal_frequency_cm-1": 541}, "ground_state": {"method": "r²SCAN", "program": "dft", "energy_above_hull_meV_per_atom": 16, "magnetic_order": "none"}, "notes_on_the_results": {"notes": ["Light that passes straight through the layers has indices of 1.966 and 2.031, which differ by 0.066.", "The static permittivity is too unsure to count as a result. A vibration at Γ is imaginary, at 58i cm⁻¹, so in r²SCAN the crystal would distort, unless zero-point motion or heat holds it. The ions' response holds only at a minimum. Moving the atoms along the vibration at 58i cm⁻¹ would lower the space group to P2_12_12_1. From the electrons and the real vibrations alone, the static permittivity would be 33.9 along a, 28.0 along b and 32.8 along c, with a mean of 31.6. That leaves out a polar vibration that came out imaginary or at zero, so a real crystal's value may be far higher for a field along that vibration's dipole.", "The lowest optical vibration's kinetic energy is 66% Bi and 33% F, and the highest one's 86% O and 13% F.", "By site, the lowest vibration's kinetic energy is 66% Bi2 and 29% F1.", "The structure's symmetry forbids piezoelectricity.", "The remaining notes are on the crystal's structure and ground state.", "Learned potentials relaxed some other structures of this formula and put them higher, and DFT didn't calculate them, so one may still be lower.", "The ground state's band edges weren't searched for again with spin–orbit coupling, so its gap with that may be too wide.", "Without spin–orbit coupling, a wide gap in r²SCAN of an oxide of Bi is typically within about 10% of the measured edge of absorption."]}, "run_times": {"this_property": ["r²SCAN DFPT Γ-point phonons, permittivity and Born charges with their ground state (40 atoms, 18 k-points, further k-points of its own for the field's response): 6.5 min on 16 vCPUs (Intel Xeon)."]}}